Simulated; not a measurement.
{"reaction": "Ru(thd)2 → Ru(thd) + thd", "what": "Loss of thd from bis(2,2,6,6-tetramethyl-3,5-heptanedionato)ruthenium as a radical, in the gas", "ligands": {"thd": "2,2,6,6-tetramethyl-3,5-heptanedionato"}, "about": "Each species is calculated as one uncharged molecule in vacuum, in its lowest form found, whatever its form in a real solid, liquid or vapour. Molecules are chosen to fill series, and some have never been made.", "series": ["Loss of thd from M(thd)2 as a radical, in the gas", "Loss of X from RuX2 as a radical, in the gas"], "method": {"program": "The DFT code, in Gaussian basis sets, with all electrons and scalar relativity (X2C).", "structures": "Shapes, conformers and spins were searched with the learned potential OrbMol-v2. The lowest few of each spin were then relaxed in PBE0-D3(BJ), which also gave the harmonic vibrations. That used x2c-TZVPPall on C and H, and the energies' basis on other atoms.", "energies": "Single points on those structures, each with a search for lower electronic states, in x2c-TZVPPall (quadruple zeta from K on) with added diffuse functions, and with no counterpoise correction. Open shells are unrestricted, and so is a singlet where that lowers it. Each species has the spin that is lowest in ωB97M-V, which is the main method. ωB97M(2) is a double hybrid. Its second-order term can fail badly for a partly filled d shell, above all in the first row.", "thermal_terms": "An ideal gas at 1 bar, of rigid rotors with PBE0-D3(BJ)'s unscaled harmonic vibrations. The entropy of modes under about 100 cm⁻¹ is damped by Grimme's formula. Only one conformer counts, so entropies and free energies of floppy molecules are rough. All the methods share these terms, and the spin–orbit shift.", "charges_and_bond_orders": "Intrinsic charges and spin populations come from the DFT code's own form of intrinsic atomic orbitals, and bond orders are Wiberg–Mayer indices in similar orbitals.", "spin_orbit_coupling": "Its shift is that of self-consistent two-component PBE0, in a triple-zeta basis with spin–orbit core potentials on heavy atoms. A light degenerate radical has its first-order lowering instead, and a free F, Cl or Br atom has its hydride's shift plus that lowering (an atom's from the DFT code's built-in PBE atom)."}, "check_against_measurements": "This reaction counts as unchecked, as the check had too few cases like it. On 30 measured transition metals' bond enthalpies (nearly all to F, Cl or methyl, and none of them to Zr or Hf), ωB97M-V is off by a mean of 18 kJ/mol (4.8%), and passes the marks that were set beforehand.", "check_of_the_search": "Of 139 random reactions that were searched again, with 2.5 times the effort and other random starts, 0 of 263 species and 2 of 32 saddles came out over 4 kJ/mol lower. The largest fall in a barrier was 41 kJ/mol (13%). The reaction enthalpies moved by a mean of 0.1 kJ/mol (0.04%). That leaves out 1 whose repeat hadn't ended.", "doubts": ["Some of these results are doubtful; see the notes after them."], "products_less_reactants": {"enthalpy_at_298_K_kJ_per_mol": {"ωB97M-V": 446.1, "PBE0-D3(BJ)": 458.2, "r²SCAN-D4": 480.4, "ωB97M(2)": 463.6}, "agreement": "The 4 values agree on its sign. They span 34 kJ/mol, or 8% of ωB97M-V's.", "its_parts_kJ_per_mol": {"ωB97M-V electronic energy": 458.5, "spin–orbit shift": -1.8, "PBE0-D3(BJ) zero-point energy": -11.7, "heating to 298 K": 1.1}, "PBE0-D3(BJ)_entropy_at_298_K_J_per_mol_K": 237, "ωB97M-V_Gibbs_energy_at_1_bar_kJ_per_mol": {"298 K": 376, "500 K": 325, "700 K": 276}, "D3(BJ)_dispersion's_part_of_PBE0's_value_kJ_per_mol": 19.4}, "the_broken_bond_in_PBE0-D3(BJ)": {"ligand": "thd", "binds": "by 2 of its 2 possible donor atoms", "distances_Å": {"Ru–O": [1.976, 1.976]}, "sum_of_those_bonds'_orders": 0.95, "ligand's_intrinsic_charge_e": -0.48, "ligand's_Bader_charge_e": -0.63, "electronic_energy_to_part_the_unrelaxed_fragments_kJ_per_mol": 534, "their_relaxation_afterwards_kJ_per_mol": {"the rest": -12, "the ligand": -51}}, "ceilings_on_the_rate": {"method": "A rough ceiling, as no path was searched: the equilibrium constant, times the rate at which the two products would rejoin if every collision of hard spheres 5 Å across did so, and at most kT/h. A barrier to rejoining, a change of spin or the need to line up makes the real rate lower, perhaps by powers of ten. It's the forward rate alone, in the high-pressure limit, so a small molecule at a reactor's pressure can be far slower, and a surface far faster. The rates aren't checked against measurements, and an error of 10 kJ/mol changes one 8-fold at 300 °C. The methods share their entropies, whose error can be tenfold too, and isn't in the spread.", "200 °C": {"log10_of_the_rate_per_s": {"ωB97M-V": -27.1, "PBE0-D3(BJ)": -28.4, "r²SCAN-D4": -30.9, "ωB97M(2)": -29.0}, "spread_across_methods_in_powers_of_ten": 3.8, "in_ωB97M-V": {"set_by": "the products' parting", "ΔH_kJ_per_mol": 445, "log10_of_the_prefactor_of_exp(−ΔH/RT)_per_s": 22.0}}, "300 °C": {"log10_of_the_rate_per_s": {"ωB97M-V": -18.5, "PBE0-D3(BJ)": -19.6, "r²SCAN-D4": -21.6, "ωB97M(2)": -20.1}, "spread_across_methods_in_powers_of_ten": 3.1, "in_ωB97M-V": {"set_by": "the products' parting", "ΔH_kJ_per_mol": 444, "log10_of_the_prefactor_of_exp(−ΔH/RT)_per_s": 22.0}}, "400 °C": {"log10_of_the_rate_per_s": {"ωB97M-V": -12.4, "PBE0-D3(BJ)": -13.4, "r²SCAN-D4": -15.1, "ωB97M(2)": -13.8}, "spread_across_methods_in_powers_of_ten": 2.7, "in_ωB97M-V": {"set_by": "the products' parting", "ΔH_kJ_per_mol": 442, "log10_of_the_prefactor_of_exp(−ΔH/RT)_per_s": 21.9}}}, "species": [{"species": "Ru(thd)2", "name": "bis(2,2,6,6-tetramethyl-3,5-heptanedionato)ruthenium", "formula": "C22H38O4Ru", "spin": "triplet", "⟨S²⟩_in_ωB97M-V": 2.009, "spins_tried": ["singlet", "triplet", "quintet"], "electronic_energies_of_other_low_spins_over_this_one_kJ_per_mol": {"singlet": {"ωB97M-V": 53.3, "PBE0-D3(BJ)": 67.2, "r²SCAN-D4": 78.6, "ωB97M(2)": 46.9}}, "starts_relaxed": {"by the learned potential": 130, "by DFT, until clearly higher": 7}, "in_PBE0-D3(BJ)": {"bonds_to_the_centre": [{"ligand": "thd", "count": 2, "binds": "by 2 of its 2 possible donor atoms", "distances_Å": {"Ru–O": [1.976, 1.976]}, "sum_of_those_bonds'_orders": 0.95, "ligand's_intrinsic_charge_e": -0.48}], "angles_degrees": {"O–Ru–O": [90, 180]}, "centre's_charge_e": {"intrinsic": 0.95, "Bader": 1.26}, "centre's_intrinsic_spin_population": 1.9, "dipole_moment_D": 0.03, "highest_filled_level_eV": -5.08, "orbital_gap_eV": 3.28, "zero_point_energy_kJ_per_mol": 1484.7, "entropy_at_298_K_J_per_mol_K": 814, "strongest_harmonic_infrared_bands_[cm⁻¹,km/mol]": [[1452, 285], [1570, 898], [1586, 594], [3047, 310], [3123, 405]], "atoms_Å": "Ru 0.000 0.000 0.000; C -3.427 0.746 -3.080; C -3.835 -0.142 -1.901; C -4.547 0.710 -0.845; C -4.781 -1.229 -2.392; C -2.559 -0.686 -1.269; O -1.763 0.221 -0.866; C -2.319 -2.056 -1.157; C -1.179 -2.625 -0.589; C -0.993 -4.136 -0.499; C 0.296 -4.490 -1.246; C -2.152 -4.926 -1.090; C -0.838 -4.494 0.982; O -0.208 -1.962 -0.103; H -2.755 1.538 -2.751; H -4.314 1.201 -3.525; H -2.920 0.163 -3.852; H -5.441 1.165 -1.277; H -4.854 0.100 0.008; H -3.891 1.501 -0.482; H -4.319 -1.852 -3.161; H -5.117 -1.874 -1.578; H -5.665 -0.764 -2.832; H -3.072 -2.725 -1.535; H 0.211 -4.248 -2.308; H 0.494 -5.560 -1.156; H 1.143 -3.941 -0.836; H -1.947 -5.994 -0.990; H -2.289 -4.714 -2.152; H -3.091 -4.721 -0.571; H -0.008 -3.946 1.427; H -0.646 -5.565 1.086; H -1.746 -4.256 1.540; C 0.799 4.489 -1.001; C 1.005 4.136 0.474; C 2.185 4.927 1.021; C -0.257 4.496 1.265; C 1.190 2.626 0.567; O 0.209 1.963 0.099; C 2.337 2.057 1.121; C 2.571 0.687 1.244; C 3.853 0.142 1.865; C 3.455 -0.714 3.070; C 4.819 1.229 2.315; C 4.537 -0.741 0.816; O 1.765 -0.220 0.862; H -0.047 3.940 -1.414; H 0.606 5.559 -1.103; H 1.687 4.246 -1.590; H 3.106 4.712 0.475; H 1.982 5.994 0.918; H 2.355 4.724 2.081; H -0.136 4.259 2.325; H -0.456 5.566 1.177; H -1.118 3.947 0.887; H 3.098 2.725 1.483; H 4.345 -1.169 3.511; H 2.968 -0.108 3.838; H 2.768 -1.505 2.772; H 4.379 1.872 3.080; H 5.144 1.855 1.481; H 5.708 0.764 2.745; H 5.433 -1.196 1.243; H 3.867 -1.533 0.483; H 4.835 -0.154 -0.055"}}, {"species": "Ru(thd)", "name": "(2,2,6,6-tetramethyl-3,5-heptanedionato)ruthenium", "formula": "C11H19O2Ru", "spin": "doublet", "⟨S²⟩_in_ωB97M-V": 0.754, "spins_tried": ["doublet", "quartet", "sextet"], "electronic_energies_of_other_low_spins_over_this_one_kJ_per_mol": {"quartet": {"ωB97M-V": 13.2, "PBE0-D3(BJ)": 11.8, "r²SCAN-D4": 21.0, "ωB97M(2)": 26.2}}, "starts_relaxed": {"by the learned potential": 122, "by DFT, until clearly higher": 6}, "in_PBE0-D3(BJ)": {"bonds_to_the_centre": [{"ligand": "thd", "count": 1, "binds": "by 2 of its 2 possible donor atoms", "distances_Å": {"Ru–O": [1.932, 1.932]}, "sum_of_those_bonds'_orders": 1.26, "ligand's_intrinsic_charge_e": -0.47}], "angles_degrees": {"O–Ru–O": [99]}, "centre's_charge_e": {"intrinsic": 0.47, "Bader": 0.67}, "centre's_intrinsic_spin_population": 1.04, "dipole_moment_D": 0.65, "highest_filled_level_eV": -4.93, "orbital_gap_eV": 3.39, "zero_point_energy_kJ_per_mol": 742.2, "entropy_at_298_K_J_per_mol_K": 529, "strongest_harmonic_infrared_bands_[cm⁻¹,km/mol]": [[1459, 88], [1538, 83], [1556, 364], [3046, 157], [3121, 171]], "atoms_Å": "Ru 0.000 0.000 0.000; C -0.972 -4.516 -0.492; C -2.074 -3.653 0.129; C -2.057 -3.822 1.651; C -3.424 -4.111 -0.406; C -1.759 -2.192 -0.185; O -0.627 -1.808 0.269; C -2.650 -1.387 -0.903; C -2.513 -0.044 -1.271; C -3.597 0.684 -2.062; C -4.064 1.881 -1.229; C -2.972 1.184 -3.367; C -4.800 -0.191 -2.391; O -1.505 0.692 -0.995; H -0.965 -4.415 -1.580; H -1.140 -5.567 -0.249; H 0.008 -4.224 -0.115; H -1.096 -3.519 2.064; H -2.837 -3.219 2.120; H -2.234 -4.868 1.911; H -3.576 -5.160 -0.141; H -3.478 -4.033 -1.493; H -4.248 -3.539 0.025; H -3.562 -1.865 -1.213; H -4.518 1.551 -0.292; H -4.810 2.453 -1.785; H -3.228 2.538 -0.992; H -2.118 1.829 -3.166; H -2.633 0.348 -3.983; H -3.710 1.751 -3.940; H -5.527 0.398 -2.954; H -5.296 -0.555 -1.489; H -4.522 -1.049 -3.006"}}, {"species": "thd", "name": "the neutral radical of the 2,2,6,6-tetramethyl-3,5-heptanedionato ligand", "formula": "C11H19O2", "smiles": "CC(C)(C)C(=O)C=C([O])C(C)(C)C", "spin": "doublet", "⟨S²⟩_in_ωB97M-V": 0.768}], "notes_on_the_results": {"doubts": ["In ωB97M-V the quartet of Ru(thd) is only 13 kJ/mol higher, which is too little to be sure of its spin."]}, "run_times": ["search over shapes, conformers and spins, with the learned potential OrbMol-v2, 3 runs (32 to 65 atoms): 176 to 2,526 s each on 4 vCPUs (AMD EPYC).", "PBE0-D3(BJ) relaxations and vibrations, in the DFT code (65 atoms): 514 s on one H200.", "single points in four functionals, with PBE0's charges and bond orders, in the DFT code, 2 runs (65 atoms): 97 to 180 s each on one H200.", "PBE0-D3(BJ) relaxations and vibrations, in the DFT code, 2 runs (32 to 33 atoms): 229 to 2,988 s each on 16 vCPUs (AMD EPYC).", "single points in four functionals, with PBE0's charges and bond orders, in the DFT code, 3 runs (32 to 33 atoms): 104 to 962 s each on 16 vCPUs (AMD EPYC).", "PBE0 single points without and with spin–orbit coupling, in the DFT code (65 atoms): 629 s on 32 vCPUs (AMD EPYC).", "PBE0 single points without and with spin–orbit coupling, in the DFT code (33 atoms): 314 s on 16 vCPUs (AMD EPYC).", "PBE0 single points without and with spin–orbit coupling, in the DFT code (32 atoms): 446 s on 8 vCPUs (AMD EPYC).", "PBE0-D3(BJ) single points of the two unrelaxed fragments, in the DFT code (33 atoms): 69 s on 16 vCPUs (AMD EPYC)."]}